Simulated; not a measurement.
{"formula": "WS2", "space_group": "P6_3/mmc", "property": "core-level binding energy in X-ray photoemission", "of": {"line": "S 2p3/2"}, "method": {"name": "HSE06 without the valence electrons' spin–orbit coupling, with a core electron taken out of one atom in a supercell of 54 atoms, and the valence electrons relaxed (ΔSCF)", "program": "dft", "known_error": "In our tests without moments, this calculation in HSE06 missed 25 measured lines of B to Ti by 0.45 eV on average, mostly on the low side."}, "notes": ["The hole leaves the supercell charged. The DFT code adds 0.15 eV for its periodic images, with the electrons' permittivity of 5.4 to 13.3 that it gives in r²SCAN.", "Counted from the valence band's top, an energy tells as much of that top as of the atom's charge, and a spectrum that is counted from the Fermi level would lie higher.", "The energies are the calculation's own, with no measured line to set their scale. In the supercell, the DFT code's search for a lower state of the electrons was off. Satellites, vibrations and surfaces are left out.", "The remaining notes are on the crystal's structure and ground state.", "The gap in r²SCAN+rVV10 is typically 20 to 30% too narrow, by our tests."], "structure": {"cell": {"a": 3.17, "c": 12.492}, "sites": [["W", "2c", "1/3", "2/3", 0.25], ["S", "4f", "1/3", "2/3", 0.6249]], "relaxed_in": "r²SCAN+rVV10", "starting_structure": "a measured one from the Crystallography Open Database"}, "values": {"binding_energy_from_the_valence_band_top_eV": 161.72, "counted_from": "the valence band's top"}, "ground_state": {"method": "r²SCAN+rVV10", "program": "dft", "energy_above_hull_meV_per_atom": 0, "magnetic_order": "none"}, "notes_on_the_results": {"notes": ["The same calculation in plain r²SCAN gives 163.91 eV. Part of that difference is the core's own, and alike in all of the element's crystals."]}, "run_times": {"this_property": ["HSE06 single point (6 atoms, 162 k-points): 11 s on 16 vCPUs (AMD EPYC).", "r²SCAN DFPT permittivity and Born charges with their ground state (6 atoms, 363 k-points, 363-point k-mesh for the density and further k-points of its own for the field's response): 8 s on 16 vCPUs (AMD EPYC).", "pydefect, image-charge correction: 2 s on 4 vCPUs (AMD EPYC).", "HSE06 ΔSCF core-level binding energy from a ground state and a spin-polarised core-hole run (54 atoms, 18 k-points): 20 min on 32 vCPUs (AMD EPYC).", "r²SCAN+rVV10 single point (6 atoms, 162 k-points): 4 s on 4 vCPUs (AMD EPYC).", "r²SCAN single point (6 atoms, 162 k-points): 4 s on 4 vCPUs (AMD EPYC).", "r²SCAN ΔSCF core-level binding energy from a ground state and a spin-polarised core-hole run (54 atoms, 18 k-points): 65 s on 16 vCPUs (AMD EPYC).", "Together these used 11 vCPU-hours."]}}